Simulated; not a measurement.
{"title": "Mn dissolved in OsAl", "series": ["Guests in OsAl, on the Al site", "Guests in OsAl, on the Os site", "Mn in intermetallic compounds, on a host atom's site"], "method": "Plane-wave PAW DFT in our DFT code, in a neutral periodic cell of the ideal crystal, of fixed size, at 0 K, with no zero-point energy or spin–orbit coupling. The learned potential PET-MAD-S 1.6 proposed starting structures, and gives none of the values. r²SCAN relaxed them with quicker settings: a 2×2×2 k-mesh, a smearing of 0.2 eV, coarser grids, larger cores for a host's late metals, and plane waves that fade out around 390 eV. r²SCAN's energies are single points at those structures, on a 5×5×5 mesh (interpolated from a coarser one) with that cutoff at 570 eV and a search for lower electronic and magnetic states, and are extrapolated from a smearing of 0.1 eV to none. PBEsol, RPBE and optB86b-vdW gave single points on the coarse mesh, with spin only where r²SCAN has moments and with those structures stretched to each one's own lattice, and take r²SCAN's correction for the mesh.", "definitions": "A solution energy is that of putting one guest atom in the crystal, and is positive where that costs energy. The guest comes from face-centred cubic Mn (not the measured α phase), begun antiferromagnetic, whose atoms' moments, in μB, are 3.7 in r²SCAN, 0.8 in PBEsol, 2.1 in RPBE and 1.3 in optB86b-vdW. A removed host atom goes to a reservoir at either of two limits. Each is where the host meets that pure element (hexagonal close-packed Os; face-centred cubic Al) or, if that comes first, where the other element's vacancies cost nothing. Each method has its own limits, which are named as in r²SCAN. These are outer bounds, which ignore antisites, the host's other compounds and any that the guest would form. A relaxation volume is by how much the defect would swell a free crystal, from the cell's pressure. The strain energy is roughly what that swelling would take off the solution energy, and hasn't been taken off. A route's highest saddle includes the making of any vacancy, and so is its activation energy in equilibrium, along its easiest direction. Routes and sites that aren't listed aren't compared, and may be lower.", "known_errors": "These solution energies haven't been checked against measurements. In compounds, activation energies were on average 51% off the measured ones, and 9 of 10 were too high. That misses our mark for the values. In tests, a final mesh 1.6 times as dense moved 9 solution energies by 0.03 eV on average (0.9% of their size, and 0.06 eV at most). Cells of twice the size moved 15 solution energies by 0.05 eV on average (1.4% of their size, and 0.19 eV at most). VASP in our DFT code's place moved 9 solution energies by 0.01 eV on average (0.3% of their size, and 0.03 eV at most).", "doubts": ["Some of these results are doubtful; see the notes after them."], "host": {"name": "OsAl", "structure": "CsCl type", "space_group": "Pm-3m (221)", "r²SCAN lattice constants, Å": [2.998, 2.998, 2.998], "r²SCAN bulk modulus, GPa": 253, "supercell": "108 sites, at least 12.72 Å from their images", "formation energy, eV per atom": {"r²SCAN": -0.44, "PBEsol": -0.35, "RPBE": -0.36, "optB86b-vdW": -0.37}, "r²SCAN mean Bader charges, e": {"Os": -2.29, "Al": 2.29}, "r²SCAN chemical potentials, in eV from the pure elements'": {"Os-rich": {"Os": 0.0, "Al": -0.89}, "Al-rich": {"Os": -0.89, "Al": 0.0}}}, "sites": {"on the Os site": {"solution energy, eV": {"against pure Os": {"r²SCAN": -0.23, "PBEsol": 0.16, "RPBE": -0.06, "optB86b-vdW": 0.11}, "Os-rich": {"r²SCAN": -0.23, "PBEsol": 0.16, "RPBE": -0.06, "optB86b-vdW": 0.11}, "Al-rich": {"r²SCAN": -1.11, "PBEsol": -0.55, "RPBE": -0.79, "optB86b-vdW": -0.62}}, "agreement": "r²SCAN, PBEsol, RPBE and optB86b-vdW put its value against pure Os from -0.23 to 0.16 eV, a spread of 170% of r²SCAN's value, and differ on its sign.", "in r²SCAN": {"guest's nearest atoms' distances, Å": {"Al": [2.65, 2.65, 2.65, 2.65, 2.66, 2.66, 2.66, 2.66], "Os": [2.95, 2.95, 2.95, 2.95, 2.95, 2.95]}, "guest's Bader charge, e": 0.15, "guest's Bader volume, Å³": 12.9, "guest's moment, μB": 3.27, "relaxation volume, Å³": 1.0, "those distances in the perfect crystal, Å": {"Al": [2.6, 2.6, 2.6, 2.6, 2.6, 2.6, 2.6, 2.6], "Os": [3.0, 3.0, 3.0, 3.0, 3.0, 3.0]}, "guest's distance from the site, Å": 0.0, "largest move of a host atom, Å": 0.06, "strain energy of the fixed cell, eV": 0.0, "atoms around the guest (x y z from it, Å)": "Al -1.53 -1.53 1.53; Al -1.53 1.54 1.53; Al -1.53 -1.54 -1.53; Al -1.53 1.54 -1.53; Al 1.54 -1.53 1.53; Al 1.54 1.54 -1.53; Al 1.54 -1.53 -1.53; Al 1.54 1.54 1.53; Os -2.95 0.00 0.00; Os 0.00 0.00 2.95; Os 0.00 0.00 -2.95; Os 0.00 -2.95 0.00; Os 0.00 2.95 0.00; Os 2.95 0.00 0.00"}}, "on the Al site": {"solution energy, eV": {"against pure Al": {"r²SCAN": 0.44, "PBEsol": 0.64, "RPBE": 0.47, "optB86b-vdW": 0.6}, "Os-rich": {"r²SCAN": -0.45, "PBEsol": -0.07, "RPBE": -0.25, "optB86b-vdW": -0.14}, "Al-rich": {"r²SCAN": 0.44, "PBEsol": 0.64, "RPBE": 0.47, "optB86b-vdW": 0.6}}, "agreement": "r²SCAN, PBEsol, RPBE and optB86b-vdW put its value against pure Al from 0.44 to 0.64 eV, a spread of 45% of r²SCAN's value.", "in r²SCAN": {"guest's nearest atoms' distances, Å": {"Os": [2.58, 2.58, 2.58, 2.58, 2.58, 2.58, 2.58, 2.58], "Al": [3.0, 3.0, 3.0, 3.0, 3.0, 3.0]}, "guest's Bader charge, e": 0.83, "guest's Bader volume, Å³": 9.1, "guest's moment, μB": 2.69, "relaxation volume, Å³": -0.7, "those distances in the perfect crystal, Å": {"Os": [2.6, 2.6, 2.6, 2.6, 2.6, 2.6, 2.6, 2.6], "Al": [3.0, 3.0, 3.0, 3.0, 3.0, 3.0]}, "guest's distance from the site, Å": 0.0, "largest move of a host atom, Å": 0.02, "strain energy of the fixed cell, eV": 0.0, "atoms around the guest (x y z from it, Å)": "Os 1.49 -1.49 1.49; Os 1.49 -1.49 -1.49; Os -1.49 -1.49 -1.49; Os -1.49 1.49 -1.49; Os 1.49 1.49 -1.49; Os -1.49 -1.49 1.49; Os -1.49 1.49 1.49; Os 1.49 1.49 1.49; Al 0.00 0.00 -3.00; Al 0.00 0.00 3.00; Al 3.00 0.00 0.00; Al 0.00 -3.00 0.00; Al -3.00 0.00 0.00; Al 0.00 3.00 0.00"}}}, "compared": {"Os-rich": {"lowest of these sites": {"r²SCAN": "Al site", "PBEsol": "Al site", "RPBE": "Al site", "optB86b-vdW": "Al site"}, "each route's highest saddle over the guest on its lowest site, eV": {"by Os vacancies": {"r²SCAN": 4.52, "PBEsol": 4.56, "RPBE": 4.16, "optB86b-vdW": 4.36}, "by Al vacancies": {"r²SCAN": 7.23, "PBEsol": 7.15, "RPBE": 6.59, "optB86b-vdW": 6.86}}, "lowest of these routes": {"r²SCAN": "by Os vacancies", "PBEsol": "by Os vacancies", "RPBE": "by Os vacancies", "optB86b-vdW": "by Os vacancies"}}, "Al-rich": {"lowest of these sites": {"r²SCAN": "Os site", "PBEsol": "Os site", "RPBE": "Os site", "optB86b-vdW": "Os site"}, "each route's highest saddle over the guest on its lowest site, eV": {"by Os vacancies": {"r²SCAN": 3.41, "PBEsol": 3.63, "RPBE": 3.24, "optB86b-vdW": 3.37}, "by Al vacancies": {"r²SCAN": 9.67, "PBEsol": 9.04, "RPBE": 8.57, "optB86b-vdW": 8.82}}, "lowest of these routes": {"r²SCAN": "by Os vacancies", "PBEsol": "by Os vacancies", "RPBE": "by Os vacancies", "optB86b-vdW": "by Os vacancies"}}}, "notes_on_the_results": {"doubts": ["The route by Os vacancies has doubts, which its own record lists.", "The route by Al vacancies has doubts, which its own record lists."]}, "run_times": ["r²SCAN relaxation of the perfect supercell, in our DFT code (108 atoms): 31 s on 16 vCPUs (AMD EPYC).", "r²SCAN single points at the full cutoff, on the fine mesh with a search for lower electronic states, and on the coarse mesh, in our DFT code, 3 runs (108 atoms): 32 to 38 s each on one H100.", "single points in PBEsol, RPBE, optB86b-vdW, in our DFT code, 3 runs (108 atoms): 16 to 28 s each on one H100.", "relaxations of a reference crystal or molecule in each functional, in our DFT code, 8 runs (1 to 2 atoms): 6 to 145 s each on 8 vCPUs (AMD EPYC, Intel Xeon).", "a search for single sites' forms with the learned potential PET-MAD-S 1.6, which only proposes structures, 2 runs (108 atoms): 60 to 101 s each on 4 vCPUs (AMD EPYC, Intel Xeon).", "r²SCAN relaxations of one site, in our DFT code, 2 runs (108 atoms): 137 to 221 s each on 8 vCPUs (AMD EPYC)."]}